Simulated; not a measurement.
{"formula": "TlY2PuO8", "space_group": "Cmmm", "property": "Bader charges", "method": {"name": "r²SCAN, with Bader's analysis of the density", "program": "our DFT code", "known_error": "In our tests on over 100 crystals, our DFT code's and VASP's mean charges of an element differed by 0.01 e in the median, and by about 0.3 e at most, in perchlorates, where our DFT code's match a calculation with all the electrons."}, "notes": ["Sites are numbered by element in the order of the structure's list, and are given only where an element's atoms differ by 0.05 e or more.", "A Bader charge is not an oxidation state: in a salt it's usually smaller, and in an alloy it also counts how the atoms share the space.", "Our own script averages the atoms' charges, and gives any maximum of the density on a bond between two like atoms of a non-metal or metalloid to those atoms.", "The values leave out spin–orbit coupling.", "The remaining notes are on the crystal's structure and ground state.", "A partly filled 5f shell has several states in r²SCAN, and a calculation can end in one that is up to 0.1 eV per atom above the lowest, with another gap and another ranking of the magnetic orders.", "r²SCAN puts the filled 5f levels of plutonium too high and the empty ones too low, so the real gap may be much wider than r²SCAN's, as it was by 1.5 to 2 eV in our tests of three dioxides.", "With spin–orbit coupling a gap in r²SCAN is usually too narrow, so it needn't be nearer the real one than the gap without.", "r²SCAN can choose the wrong magnetic order, or give one to a crystal that really has none."], "caution": "The crystal's structure or ground state is in some doubt; see the notes after the results.", "structure": {"cell": {"a": 6.811, "b": 7.201, "c": 7.143}, "sites": [["Tl", "2a", 0, 0, 0], ["Y", "4l", 0, 0.5, 0.2491], ["Pu", "2d", 0, 0, 0.5], ["O", "4g", 0.2983, 0, 0], ["O", "4h", 0.2933, 0, 0.5], ["O", "8n", 0, 0.1878, 0.293]], "relaxed_in": "r²SCAN", "starting_structure": "a calculated one from the Alexandria database"}, "values": {"mean_charges_e": {"Tl": 1.64, "Y": 2.29, "Pu": 2.79, "O": -1.13}, "charges_of_unlike_sites_e": {"O1": -1.22, "O2": -1.13, "O3": -1.08}, "mean_basin_volumes_Å3": {"Tl": 17.3, "Y": 12.8, "Pu": 12.9, "O": 14.9}}, "ground_state": {"method": "r²SCAN", "program": "our DFT code", "energy_above_hull_meV_per_atom": 91, "magnetic_order": "antiferromagnetic"}, "notes_on_the_results": {"notes": ["The remaining notes are on the crystal's structure and ground state.", "The ground state's moments on plutonium are the spins alone, without the orbital moments that spin–orbit coupling brings. The real moments on plutonium, and their order, may be quite different, or they may vanish."]}, "run_times": {"this_property": ["Our DFT code, r²SCAN single point with Bader charges (24 atoms, 128 k-points, spin-polarised): 69 s on 16 vCPUs (Intel Xeon)."]}}